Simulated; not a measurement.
{"formula": "IrSnP", "space_group": "P2_1/c", "property": "orbital make-up of the electronic states", "method": {"name": "r²SCAN, with Löwdin's projections of the states", "program": "our DFT code", "known_error": "In our tests on 61 crystals, our DFT code and VASP agreed within 0.05 eV on a centre and 1 point on a share nine times in ten, but another choice of orbitals often changes a share by 10 to 60% of itself, and typically moves a centre by 0.1 eV, or by 0.3 for an early metal's d and 0.7 for a metal's p."}, "notes": ["Our DFT code projects the states on free atoms' orbitals, made orthogonal by Löwdin's method, and our own script averages over energy, so counts and shares are approximate.", "A shell's centre is the mean energy of the middle 80% of its filled states, over all its element's atoms, and its marks are the means around their 10% and 90% points. Its count includes its share of the bonds, so a formally empty shell has one too.", "Energies are from the Fermi level, and states are counted down to −12 eV, or −17 for Sn 5s, Sn 5p and P 3p. A shell may have gaps between its marks, so its centre is a mean and needn't be a level. Weight in a distant band can pull a mark far out, and the centre too.", "Densities of states are of both spins, and are converged to about 5%, except beside narrow peaks and in dips. Those at the Fermi level are averaged over about 0.1 eV, so beside a steep edge they take in its tail.", "The rest of the states lies in shells that aren't named, such as most elements' outer s, or in no orbital, as between the atoms. Most metals' empty p shells aren't projected on, so their neighbours' counts and shares take in part of that weight.", "These states are calculated without spin–orbit coupling, which would split Ir 5d and Sn 5p."], "values": {"filled_shells": {"Ir 5d": {"electrons_per_atom": 8.0, "centre_eV": -3.31, "lower_mark_eV": -6.2, "upper_mark_eV": -1.2}, "Sn 5s": {"electrons_per_atom": 1.5, "centre_eV": -6.87, "lower_mark_eV": -9.6, "upper_mark_eV": -2.4}, "Sn 5p": {"electrons_per_atom": 2.4, "centre_eV": -3.23, "lower_mark_eV": null, "upper_mark_eV": -0.6}, "P 3p": {"electrons_per_atom": 3.4, "centre_eV": -4.15, "lower_mark_eV": -7.1, "upper_mark_eV": -0.8}}, "states_at_the_fermi_level_per_eV_per_atom": 0.29, "mean_states_per_eV_per_atom_in_ranges_from_the_fermi_level": {"−1.5 to 0 eV": 0.62, "−0.3 to 0 eV": 0.41, "0 to 0.3 eV": 0.35, "0 to 1.5 eV": 0.22}, "shares_at_the_fermi_level_percent": {"Sn 5p": 32, "P 3p": 28, "Ir 5d": 28, "Sn 5s": 3, "the rest": 9}, "states_at_the_fermi_level_per_eV_per_atom_of_its_element": {"Ir 5d": 0.25, "Sn 5s": 0.023, "Sn 5p": 0.28, "P 3p": 0.25}}, "structure": {"cell": {"a": 6.252, "b": 6.162, "c": 6.329, "beta": 110.45}, "sites": [["Ir", "4e", 0.1956, 0.0274, 0.194], ["Sn", "4e", 0.3509, 0.6254, 0.1278], ["P", "4e", 0.1472, 0.1371, 0.8318]], "relaxed_in": "r²SCAN", "starting_structure": "a calculated one from the Alexandria database"}, "ground_state": {"method": "r²SCAN", "program": "our DFT code", "energy_above_hull_meV_per_atom": 83, "magnetic_order": "none"}, "notes_on_the_results": {"notes": ["Part of Sn 5p lies far down, among the s bands, which pull its lower mark down to −8.7 eV, so that isn't given as a value.", "Within 1.5 eV of the Fermi level the density of states, per eV and atom and averaged over about 0.1 eV, is highest (0.83) at −1.20 eV. Unaveraged, it is under 0.002, as in a gap or a very light band, from about +1.18 to +1.63 eV."]}, "run_times": {"this_property": ["Our DFT code, r²SCAN single point with density of states (12 atoms, 6×6×6 k-mesh, 11×11×11 k-mesh for the density of states): 56 s on 16 vCPUs (Intel Xeon)."]}}